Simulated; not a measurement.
{"formula": "Ba2Pd4BiSb3", "space_group": "P-4m2", "property": "Mössbauer parameters", "of": {"nucleus": "121Sb"}, "method": {"name": "r²SCAN+rVV10", "program": "dft", "known_error": "In our tests its isomer shifts missed 16 measured ones by 0.5 mm/s on average, and its quadrupole couplings missed 83 measured ones of various elements, three of them Sb's, by 10% in the median."}, "notes": ["The parameters are for atoms at rest. Velocities are for the γ ray of 37.13 keV. The coupling is eQVzz, for the ground level's tabulated quadrupole moment Q of −543 mb (Stone, IAEA, INDC(NDS)-0833, 2021). A site's number counts its element's sites in the structure's order.", "The isomer shift is against InSb, from the density at the nucleus by a straight line that is fitted to the measured shifts of 16 sites. In our tests that line put InSb itself at +0.47 mm/s, and not at zero. How well it ranks similar crystals hasn't been tested.", "Spin–orbit coupling is left out, which can move the gradients at and beside Bi and Sb. In our tests it moved some heavy elements' by next to nothing, and Bi's in Bi₂Se₃ by over half."], "values": {"sites": {"Sb1": {"isomer_shift_mm_per_s": -0.37, "quadrupole_coupling_mm_per_s": 7.71, "Vzz_1e21_V_per_m2": -17.6, "asymmetry": 0, "Vzz_axis": "along c"}, "Sb2": {"isomer_shift_mm_per_s": 1.11, "quadrupole_coupling_mm_per_s": -1.3, "Vzz_1e21_V_per_m2": 2.95, "asymmetry": 0.47, "Vzz_axis": "along c (towards a neighbouring Pd)"}}, "mean_isomer_shift_mm_per_s": 0.62}, "structure": {"cell": {"a": 4.776, "c": 10.785}, "sites": [["Ba", "2g", 0, 0.5, 0.2417], ["Pd", "1a", 0, 0, 0], ["Pd", "1b", 0.5, 0.5, 0], ["Pd", "2g", 0, 0.5, 0.6308], ["Bi", "1c", 0.5, 0.5, 0.5], ["Sb", "1d", 0, 0, 0.5], ["Sb", "2g", 0, 0.5, 0.8799]], "relaxed_in": "r²SCAN+rVV10", "starting_structure": "a calculated one from the Alexandria database"}, "ground_state": {"method": "r²SCAN+rVV10", "program": "dft", "energy_above_hull_meV_per_atom": 2, "magnetic_order": "none"}, "notes_on_the_results": {"notes": ["By Löwdin's projections, Sb1's valence shell holds 1.63 s and 3.42 p electrons, of which the p orbital along the axis of Vzz holds 1.27 electrons, and the two across it 1.08 each on average; Sb2's valence shell holds 1.54 s and 3.52 p electrons, of which the p orbital along the axis of Vzz holds 1.15 electrons, and the two across it 1.18 each on average. These counts move charge from anions to cations, so they compare only between sites with like neighbours, and to about 0.03 electron. In our tests an imbalance of under 0.2 electron followed the gradient poorly. In a few test crystals an s electron was worth about −19 mm/s of shift, and a p electron +1."]}, "run_times": {"this_property": ["r²SCAN+rVV10 single point with electric field gradients, 2 runs (10 atoms): 13 s (768 k-points) and 35 s (1,620 k-points) on 16 vCPUs (AMD EPYC).", "r²SCAN+rVV10 single point (10 atoms, 384 k-points): 44 s on 4 vCPUs (AMD EPYC).", "Together these used 16 vCPU-minutes."]}}